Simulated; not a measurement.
{"material": "amorphous Si₅₅H₃₃C₁₂ at 1.803 g/cm³", "family": "covalent amorphous films", "design": {"base": "Si", "second": "H", "second_percent": 33, "third": "C", "third_percent": 12, "fourth": null, "fourth_percent": 0, "packing": 82}, "nominal_atomic_percent": {"C": 12.0, "H": 33.0, "Si": 55.0}, "method": "One cell of this glass, which learned potentials quenched from the melt and DFT then relaxed. One cell's values scatter about the glass's. Springs hindered gas molecules from forming while it was hot, and where there is Si they also hinder any O from bonding to C or H. The density is an input. So fast a quench leaves far more dangling bonds than a real film has, and the composition may really crystallise or unmix. VASP then calculated the cells in r²SCAN+rVV10 at one k-point, without spin. A cell counts as relaxed if no force is over 0.15 eV/Å. A learned potential proposes how the ions follow a strain or a field, and directions in which it slides are pinned. That can leave one cell's modulus a fifth too high. The moduli are Voigt's averages, an upper bound. Neighbours are counted within 0.4 Å of the sum of their covalent radii but not across four-membered rings, and their means are over the atoms other than hydrogen. The mean bond length averages each kind of bond's median, and leaves out bonds to hydrogen. The formation energy is from the elements' crystals and molecules, whose runs had their own cutoff and k-meshes, with no correction. The electrons' responses are plain r²SCAN's. The spectrum is of independent electrons on a finer mesh, with the empty bands raised by HSE06's shift. The index is at 633 nm, from ε∞ in a finite field, with that spectrum's dispersion. A defect's absorption can pull a cell's index below √ε∞.", "check_against_measurements": {"summary": "Against measurements on deposited films, at their measured densities, this method's mean error, and its root-mean-square error in a change, were: Young's modulus 15% high and 31% (9 cases, and 4 with no value); index 31% high and 76% (10 cases, and 7 with no value); dielectric constant κ 4% low and 23% (13 cases, and 1 with no value). Over amorphous materials of all sorts, they were 1% high and 2% for 50 bond lengths, and 1% high and 13% for 53 coordination numbers. The index did no better than predicting no change. No formation energy or thermal conductivity was compared.", "properties": {"Young's modulus": {"bar": "missed, with an error in a change of 31%, against a bar of 22% and 143% for predicting no change", "least_change_taken_as_resolved": "37%"}, "dielectric constant κ": {"bar": "missed, with an error in a change of 23%, against a bar of 15% and 40% for predicting no change", "least_change_taken_as_resolved": "27%"}, "mean bond length": {"bar": "missed, with an error in a change of 2.7% among films, against a bar of 2% and 22% for predicting no change", "least_change_taken_as_resolved": "4%"}, "mean coordination number": {"bar": "missed, with an error in a change of 13% (15% among films), against a bar of 10% and 69% for predicting no change", "least_change_taken_as_resolved": "17%"}}, "failed": {"refractive index": "an error in a change of 76%, against a bar of 3.5% and 18% for predicting no change"}}, "caution": "Some of these results are doubtful; see the notes after them.", "atoms_in_the_cell": {"C": 16, "H": 42, "Si": 71}, "density_g_per_cm3": 1.803, "youngs_modulus_gpa": 56.749, "mean_coordination": 3.931, "mean_bond_length_angstrom": 2.3, "formation_energy_ev_per_atom": 0.166, "pressure_gpa": -1.2, "bulk_modulus_gpa": 34.801, "shear_modulus_gpa": 23.102, "hse06_gap_between_levels_at_gamma_ev": 0.155, "failures": ["It gave no response to a field. Its gap in r²SCAN is under 0.25 eV, which is too narrow for a finite field."], "structure_from_the_learned_potential": {"cubic_cell_side_angstrom": 12.708, "positions_angstrom": {"C": [[11.651, 2.087, 8.161], [11.338, 11.803, 10.965], [8.082, 0.7, 9.72], [10.981, 9.061, 10.11], [12.339, 11.573, 9.791], [0.012, 5.619, 7.34], [2.252, 2.481, 10.49], [9.422, 4.172, 6.273], [10.678, 10.832, 7.429], [11.445, 5.727, 0.326], [0.571, 4.722, 2.773], [0.059, 2.911, 0.562], [11.374, 7.845, 10.534], [12.126, 2.503, 11.953], [10.847, 7.132, 4.472], [12.284, 4.368, 3.591]], "H": [[10.526, 8.011, 5.027], [11.161, 0.35, 3.099], [11.89, 5.949, 6.718], [12.377, 5.554, 8.373], [8.79, 0.789, 10.544], [1.913, 3.273, 9.823], [10.75, 12.702, 10.778], [1.551, 2.179, 6.717], [7.713, 1.689, 9.454], [10.384, 6.246, 4.897], [11.269, 4.195, 3.227], [0.317, 4.618, 7.025], [12.252, 12.427, 9.115], [10.935, 9.779, 3.598], [10.032, 3.525, 10.32], [12.411, 3.151, 11.123], [10.555, 7.222, 3.427], [8.987, 0.088, 6.79], [10.805, 1.558, 8.602], [12.419, 4.243, 4.667], [9.535, 8.618, 7.598], [11.043, 2.546, 12.035], [11.739, 1.835, 7.104], [0.483, 11.801, 6.729], [11.844, 11.993, 11.917], [10.15, 4.231, 5.467], [11.492, 3.158, 8.272], [2.26, 2.856, 11.51], [11.912, 7.192, 9.835], [12.57, 1.812, 8.677], [9.514, 5.057, 6.906], [11.085, 11.804, 7.154], [12.195, 2.496, 1.399], [1.062, 2.487, 0.675], [10.569, 10.243, 6.52], [1.574, 1.636, 10.424], [9.66, 3.297, 6.88], [11.931, 7.053, 4.516], [8.619, 0.296, 8.86], [12.382, 1.478, 11.683], [9.683, 10.992, 7.843], [3.257, 2.173, 10.214]], "Si": [[4.246, 9.248, 9.898], [7.057, 7.027, 8.874], [1.026, 9.013, 7.926], [5.363, 4.212, 10.9], [7.976, 0.304, 3.799], [4.926, 7.764, 8.107], [1.06, 9.366, 3.174], [8.01, 2.594, 0.034], [11.78, 10.053, 8.723], [7.77, 10.387, 11.21], [9.877, 10.121, 2.6], [2.909, 12.355, 8.378], [0.194, 4.766, 0.879], [2.346, 11.618, 12.41], [6.011, 1.076, 6.977], [5.35, 8.864, 5.999], [8.022, 4.148, 1.799], [4.889, 7.58, 11.404], [4.585, 5.673, 5.709], [5.545, 0.059, 12.182], [7.154, 4.661, 9.487], [6.638, 5.836, 4.627], [2.967, 1.854, 7.056], [3.636, 0.326, 1.077], [2.229, 5.861, 0.058], [11.717, 7.404, 12.375], [7.548, 2.658, 3.68], [6.553, 11.394, 2.823], [2.393, 10.852, 4.489], [3.626, 3.663, 4.91], [8.076, 8.502, 7.356], [7.671, 3.97, 5.621], [3.592, 5.662, 10.857], [2.574, 6.752, 5.101], [8.875, 4.071, 11.085], [6.866, 7.893, 1.657], [10.288, 9.07, 0.53], [5.274, 11.969, 8.353], [1.491, 11.415, 10.198], [4.122, 4.014, 7.436], [8.561, 7.509, 0.102], [1.471, 6.794, 7.202], [6.409, 3.371, 7.541], [6.694, 12.22, 10.172], [7.704, 9.365, 3.306], [7.729, 12.481, 6.067], [3.51, 8.808, 4.542], [7.183, 8.052, 10.99], [3.808, 5.046, 1.712], [5.207, 2.549, 3.57], [4.139, 11.583, 2.942], [9.054, 0.509, 0.505], [9.882, 12.503, 2.555], [4.465, 10.637, 11.861], [4.968, 8.808, 0.634], [2.268, 5.052, 3.501], [3.488, 9.384, 2.281], [1.3, 8.019, 12.238], [1.765, 11.036, 6.781], [1.945, 9.106, 10.106], [4.351, 1.109, 5.263], [6.182, 5.675, 2.283], [5.71, 2.489, 12.371], [4.197, 2.652, 1.46], [7.308, 11.667, 0.539], [6.658, 10.53, 7.008], [7.359, 7.995, 5.192], [3.324, 6.026, 8.496], [9.656, 5.409, 0.264], [10.178, 10.306, 11.277], [1.46, 9.87, 0.982]]}}, "structure_relaxed_by_dft": {"cubic_cell_side_angstrom": 12.708, "positions_angstrom": {"C": [[11.65, 2.078, 8.346], [11.352, 11.79, 11.0], [8.085, 0.781, 9.721], [10.949, 9.077, 10.088], [12.358, 11.573, 9.81], [12.699, 5.638, 7.223], [2.34, 2.421, 10.544], [9.436, 4.069, 6.295], [10.645, 10.917, 7.464], [11.457, 5.74, 0.323], [0.594, 4.724, 2.746], [0.094, 2.912, 0.527], [11.386, 7.864, 10.511], [12.184, 2.499, 11.906], [10.665, 6.999, 4.281], [12.312, 4.3, 3.548]], "H": [[10.395, 7.849, 4.91], [11.159, 0.39, 3.076], [11.883, 5.968, 6.575], [12.322, 5.571, 8.249], [8.859, 0.8, 10.492], [1.93, 3.113, 9.803], [10.805, 0.017, 10.852], [1.45, 2.055, 6.846], [7.702, 1.799, 9.595], [10.232, 6.087, 4.693], [11.305, 4.102, 3.168], [0.306, 4.636, 6.911], [12.289, 12.44, 9.144], [10.977, 9.777, 3.597], [10.02, 3.508, 10.354], [12.475, 3.158, 11.083], [10.283, 7.146, 3.268], [9.009, 0.124, 6.75], [10.771, 1.698, 8.869], [12.439, 4.138, 4.62], [9.588, 8.64, 7.589], [11.094, 2.534, 11.967], [11.741, 1.596, 7.371], [0.511, 11.844, 6.796], [11.88, 11.919, 11.956], [10.171, 4.101, 5.487], [11.547, 3.154, 8.213], [2.333, 2.904, 11.522], [11.942, 7.23, 9.802], [12.542, 1.876, 8.939], [9.577, 4.944, 6.939], [11.068, 11.891, 7.206], [12.218, 2.497, 1.36], [1.101, 2.491, 0.656], [10.487, 10.358, 6.538], [1.724, 1.524, 10.583], [9.63, 3.174, 6.894], [11.751, 6.911, 4.23], [8.547, 0.476, 8.775], [12.456, 1.476, 11.633], [9.666, 11.089, 7.922], [3.364, 2.156, 10.28]], "Si": [[4.239, 9.186, 9.932], [7.089, 7.074, 8.865], [0.988, 9.009, 7.932], [5.446, 4.409, 11.057], [7.963, 0.317, 3.77], [4.953, 7.801, 8.088], [1.052, 9.344, 3.3], [7.952, 2.618, 0.055], [11.748, 10.075, 8.72], [7.767, 10.424, 11.224], [9.913, 10.117, 2.596], [2.943, 12.252, 8.448], [0.21, 4.772, 0.853], [2.328, 11.527, 12.469], [6.056, 1.144, 6.99], [5.399, 8.915, 5.978], [8.025, 4.157, 1.852], [4.933, 7.499, 11.393], [4.614, 5.786, 5.732], [5.482, 0.018, 12.15], [7.165, 4.71, 9.494], [6.701, 5.861, 4.654], [2.845, 1.674, 7.226], [3.638, 0.364, 1.008], [2.221, 5.867, 12.685], [11.707, 7.41, 12.338], [7.503, 2.66, 3.702], [6.552, 11.383, 2.809], [2.421, 10.914, 4.513], [3.689, 3.775, 4.908], [8.125, 8.54, 7.348], [7.668, 3.962, 5.65], [3.565, 5.664, 10.737], [2.579, 6.826, 5.047], [8.868, 4.067, 11.113], [6.875, 7.899, 1.667], [10.292, 9.079, 0.524], [5.324, 12.029, 8.348], [1.498, 11.377, 10.258], [4.036, 3.878, 7.38], [8.568, 7.515, 0.113], [1.444, 6.831, 7.127], [6.373, 3.424, 7.562], [6.711, 12.284, 10.186], [7.734, 9.382, 3.296], [7.736, 12.518, 6.046], [3.551, 8.872, 4.533], [7.209, 8.077, 10.989], [3.823, 5.108, 1.654], [5.157, 2.489, 3.533], [4.143, 11.567, 2.856], [8.959, 0.529, 0.55], [9.894, 12.499, 2.551], [4.47, 10.587, 11.888], [4.965, 8.737, 0.611], [2.284, 5.085, 3.474], [3.507, 9.347, 2.257], [1.288, 8.014, 12.208], [1.765, 11.022, 6.803], [1.947, 9.071, 10.108], [4.311, 1.318, 5.398], [6.193, 5.7, 2.313], [5.674, 2.534, 12.334], [4.152, 2.714, 1.398], [7.237, 11.672, 0.526], [6.691, 10.564, 7.023], [7.405, 8.028, 5.19], [3.331, 6.042, 8.351], [9.665, 5.415, 0.283], [10.158, 10.309, 11.276], [1.381, 9.797, 1.061]]}}, "notes_on_the_results": {"known_limit": "A later test found that the cells of amorphous Si₅₅H₃₃C₁₂ at 1.803 g/cm³ (a packing of 82) have partly unmixed. On average, Si is 95% of the atoms in a cell's richer half and 26% in the other, where a random mix would give about 62% and 48%. The means over the cells may therefore depend on their size, and needn't be a uniform film's. "}, "run_times": ["melt and quenches on learned NEPs in LAMMPS, and an anneal on PET-MAD-S 1.6, 6 runs (127 to 133 atoms): 5,461 to 6,520 s each on 4 vCPUs (AMD EPYC).", "r²SCAN+rVV10 relaxation in VASP, 6 runs (127 to 133 atoms): 560 to 2,301 s each on 16 vCPUs (AMD EPYC, Intel Xeon).", "r²SCAN response to a field in VASP, with no result, 3 runs: 75 to 118 s each on 16 vCPUs (AMD EPYC, Intel Xeon).", "r²SCAN+rVV10 elastic constants in VASP, 6 runs (127 to 133 atoms): 849 to 2,560 s each on 16 vCPUs (AMD EPYC, Intel Xeon).", "HSE06 levels in VASP, 4 runs (127 to 133 atoms): 121 to 792 s each on 16 vCPUs (AMD EPYC).", "r²SCAN optical spectrum in VASP, 4 runs (127 to 133 atoms): 555 to 1,200 s each on 16 vCPUs (AMD EPYC, Intel Xeon).", "r²SCAN response to a field in VASP (127 atoms): 2,086 s on 16 vCPUs (AMD EPYC).", "r²SCAN+rVV10 force constants in VASP (127 atoms): 851 s on 16 vCPUs (AMD EPYC)."]}